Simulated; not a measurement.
{"formula": "NbAuB", "space_group": "Cmcm", "property": "Mössbauer parameters", "of": {"nucleus": "197Au"}, "method": {"name": "r²SCAN", "program": "dft", "known_error": "Those of linear gold(I) were 11 to 38% too small, and those of square-planar gold(III) up to 1.9 mm/s off, most of all where the measured one is near zero."}, "notes": ["Spin–orbit coupling is left out, which can move the gradients at and beside Au. In our tests it moved some heavy elements' by next to nothing, and Bi's in Bi₂Se₃ by over half."], "structure": {"cell": {"a": 3.299, "b": 15.983, "c": 3.061}, "sites": [["Nb", "4c", 0, 0.0811, 0.25], ["Au", "4c", 0, 0.3042, 0.25], ["B", "4c", 0, 0.4757, 0.25]], "relaxed_in": "r²SCAN", "starting_structure": "a calculated one from the Alexandria database"}, "values": {"sites": {"Au": {"isomer_shift_mm_per_s": null, "quadrupole_splitting_mm_per_s": -0.33, "Vzz_1e21_V_per_m2": -3.0, "asymmetry": 0.41, "Vzz_axis": "along c (towards a neighbouring Au)"}}}, "ground_state": {"method": "r²SCAN", "program": "dft", "energy_above_hull_meV_per_atom": 66, "magnetic_order": "none"}, "notes_on_the_results": {"notes": ["The parameters are for atoms at rest. Velocities are for the γ ray of 77.3 keV. The splitting has the sign of eQVzz, for the ground level's tabulated quadrupole moment Q of +547 mb (Stone, IAEA, INDC(NDS)-0833, 2021).", "At Au the isomer shift comes out as +2.18 mm/s.", "By Löwdin's projections in the DFT code, Au's d orbitals hold 9.61 electrons, and dxy + dx²−y² − (dxz + dyz)/2 − dz² is −0.02, with z along the axis of Vzz. These counts move charge from anions to cations, so they compare only between sites with like neighbours, and to about 0.03 electron. A positive imbalance makes Vzz more positive, but uneven p orbitals, which aren't counted, often outweigh it.", "The isomer shift is against a source in Pt, from the density at the nucleus by a straight line that is fitted to the measured shifts of 12 sites. It misses those by nearly a fifth of their range, so the shift isn't given as a value."]}, "run_times": {"this_property": ["r²SCAN single point with electric field gradients (6 atoms, 5,120 k-points): 2.0 min on 4 vCPUs (Intel Xeon).", "r²SCAN single point with electric field gradients on a coarser k-mesh as a check (6 atoms, 2,340 k-points): 24 s on 4 vCPUs (Intel Xeon).", "r²SCAN single point (6 atoms, 1,024 k-points): 16 s on 4 vCPUs (AMD EPYC).", "Together these used 11 vCPU-minutes."]}}